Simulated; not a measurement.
{"material": "amorphous SiO₂/largely crystalline HfO₂ with an oxide layer of Li", "family": "dipole layers between amorphous silica and largely crystalline hafnia", "design": {"dopant": "Li", "codopant": null, "share": 50}, "added_cations_1e14_per_cm2": {"Li": 7.26}, "method": "Learned potentials made this structure. NEP89 quenched the two films, and PET-MAD relaxed them, and then, with every mass set to 25 u, melted the middle of the stack at 5000 K, held it at 3200 K for 4.5 ps, cooled it to 1400 K in 9 ps and then to 100 K, and relaxed it. r²SCAN at 500 eV (PAW, Γ point, dipole correction) then relaxed it for up to 12 steps, towards 0.12 eV/Å. Atoms tagged 0 stayed where the potentials put them, and those tagged 2 moved as one body. The undoped stacks' and crystalline oxides' values were calculated beforehand in the DFT code, with the same PAW files. A threshold shift is the vacuum step of a blank, which is the same stack with a layer of HfO₂, less this stack's.", "check_against_measurements": "This method missed its check: for six elements, differences between mean shifts were 0.32 V off, where 0.25 was allowed and predicting no change gives 0.44. That supports a large change's direction, and not its size. The other quantities are unchecked. No measured shift was compared for Li.", "limits": "There is no silicon channel, gate metal or fixed charge, and the layer was put at the interface by hand. The potentials have no explicit long-range electrostatics. PET-MAD's energies favour large dipoles more than r²SCAN's do, so it probably exaggerates differences between layers. The slab's free faces can set its gap. The melt's height is fixed by an assumed volume for each oxide, which the added thickness mostly repeats.", "note": "This is one small glass. Its step scatters from glass to glass by 0.6 to 1.2 V, depending on the layer, so only the mean of many is a prediction. A state's shares are as the DFT code divides it among the atoms, and another division would give other shares.", "zero_of_the_shifts": "The blank only adds HfO₂ to HfO₂, which should shift nothing, yet its vacuum step lies 0.26 ± 0.05 V from that of the stack with no layer, for an unknown cause. So the zero of these shifts is unsure by about that much, and those from the blank were mostly more negative than the measured ones.", "threshold_shift_of_all_cells_V": {"mean": -0.852, "standard_error": 0.079, "cells": 126, "mean_from_the_stack_with_no_layer": -0.586}, "r2SCAN": {"vacuum_step_hafnia_less_silica_eV": 0.144, "slab_gap_eV": 3.508, "highest_filled_state_shares": {"Si": 0.0, "O": 0.95, "Hf": 0.05, "Li": 0.0}, "lowest_empty_state_shares": {"Si": 0.39, "O": 0.59, "Hf": 0.0, "Li": 0.03}, "threshold_shift_V": -1.76, "largest_force_left_eV_per_angstrom": 0.06, "dopants": {"Li": {"effective_coordination_number": 3.1, "oxygen_bond_angstrom": 1.989, "share_of_its_oxygens_on_Si": 0.6, "share_of_its_oxygens_on_Hf": 0.6}}, "Si_O_Si_bridges": 40, "oxygens_on_one_Si": 15, "O_O_bonds": 0}, "structure_from_the_learned_potentials": {"cell_angstrom": [10.5, 10.5, 27.0], "elements": "Si O Si O O O O O O Si O O O O Si Si O Si O Si O O O O Si O Si Si O O Si O O Si Si Si O O O Si O Si O O O Si Si Si Si O O O O O O O O O O O Si Si O O Si O O Si O O O O Hf O O O O O O O O O O O Hf Hf Hf O Hf O O O O O Hf Hf O O Hf O Hf O O O Hf O O O O Hf Hf O O Hf O O O O Hf Hf O O Hf Hf O O Hf O O Hf O O O Hf Hf O O O Hf O Hf O Hf O Li Li Li Li O Li Li Li Li O O O", "tags": "111010101100101011100001100001100000100110101101111001101110001000011100111121222112111212221112212122221211222122212111211211122111122112212222111111111111", "positions_angstrom": [[5.712, 7.101, 14.81], [0.207, 0.715, 10.051], [2.158, 5.349, 13.245], [9.895, 1.526, 5.946], [5.974, 3.539, 12.067], [2.95, 8.216, 5.224], [3.481, 4.602, 13.838], [3.954, 6.67, 8.649], [8.009, 2.342, 13.182], [10.304, 9.792, 10.722], [7.539, 0.433, 5.178], [5.524, 9.154, 5.149], [1.98, 4.858, 11.691], [8.316, 4.594, 7.59], [7.279, 10.206, 11.2], [4.426, 3.384, 8.472], [2.196, 6.943, 13.168], [7.279, 4.377, 8.828], [1.649, 2.908, 10.119], [0.412, 2.685, 6.489], [1.203, 8.597, 7.135], [1.874, 0.763, 8.113], [1.94, 2.366, 6.073], [7.683, 5.553, 9.936], [8.831, 5.508, 11.156], [10.326, 4.081, 5.924], [7.068, 9.426, 5.619], [8.041, 10.284, 8.219], [0.317, 2.795, 8.118], [4.495, 8.749, 10.254], [1.319, 10.093, 13.34], [9.375, 7.399, 7.169], [2.1, 6.208, 6.718], [9.219, 7.242, 5.552], [4.06, 9.236, 5.878], [2.875, 1.327, 6.923], [0.829, 9.372, 11.913], [3.12, 4.274, 8.143], [8.546, 5.795, 5.227], [7.188, 3.716, 13.132], [6.506, 9.152, 12.071], [1.636, 7.568, 5.945], [9.391, 6.864, 11.809], [5.764, 4.244, 8.118], [7.308, 3.04, 9.772], [6.087, 2.588, 10.77], [8.265, 1.59, 6.054], [4.288, 8.213, 8.847], [1.151, 4.456, 10.404], [4.674, 2.806, 9.974], [7.384, 9.925, 9.598], [0.289, 7.352, 5.019], [3.415, 0.221, 5.88], [10.043, 4.546, 10.595], [6.01, 6.828, 13.293], [9.588, 9.929, 7.883], [8.232, 4.829, 12.536], [6.381, 1.078, 11.263], [8.905, 10.116, 11.506], [7.849, 1.303, 7.633], [10.303, 8.498, 7.933], [2.657, 5.803, 8.193], [1.483, 5.69, 9.307], [7.112, 9.356, 7.251], [8.732, 4.411, 6.046], [4.313, 8.902, 7.43], [8.168, 8.371, 5.018], [1.025, 1.76, 9.147], [2.63, 0.222, 16.292], [10.48, 8.526, 9.609], [4.19, 2.051, 7.569], [7.878, 3.098, 5.553], [4.514, 9.809, 16.644], [4.853, 6.119, 15.88], [0.747, 5.792, 18.415], [1.1, 8.047, 17.4], [0.773, 4.198, 21.981], [4.292, 0.596, 18.33], [4.275, 4.198, 21.981], [0.774, 9.447, 21.982], [9.526, 1.789, 19.972], [2.283, 2.866, 15.668], [0.824, 3.046, 17.719], [7.774, 9.446, 21.981], [7.819, 10.148, 16.589], [3.84, 4.332, 15.749], [5.884, 6.987, 17.745], [4.276, 9.447, 21.982], [2.555, 6.734, 17.905], [6.025, 9.764, 20.162], [6.023, 1.791, 19.972], [9.526, 9.764, 20.161], [9.256, 8.791, 17.066], [7.074, 6.825, 15.775], [0.629, 4.132, 16.044], [2.524, 8.296, 21.552], [4.271, 7.006, 21.919], [9.281, 3.322, 15.465], [9.526, 3.047, 21.554], [2.915, 10.284, 13.336], [4.275, 5.632, 20.451], [7.777, 4.197, 21.982], [7.777, 7.005, 21.922], [4.276, 1.757, 21.929], [9.705, 6.994, 17.835], [2.524, 4.516, 20.163], [6.354, 8.892, 17.353], [3.959, 8.175, 17.65], [9.526, 4.511, 20.159], [6.025, 3.046, 21.555], [9.526, 8.296, 21.553], [7.675, 0.777, 18.274], [0.775, 7.005, 21.926], [4.276, 0.385, 20.456], [2.519, 7.042, 19.968], [4.336, 5.744, 18.378], [0.776, 1.756, 21.928], [9.714, 0.77, 16.331], [7.85, 4.76, 16.122], [0.655, 9.82, 16.602], [2.527, 1.794, 19.974], [5.949, 0.749, 16.257], [9.254, 1.439, 14.405], [2.525, 3.048, 21.556], [0.984, 0.435, 18.304], [2.302, 5.409, 16.369], [2.44, 1.85, 17.694], [6.026, 4.514, 20.164], [6.026, 7.04, 19.97], [5.972, 1.983, 17.887], [7.768, 6.109, 18.174], [4.247, 3.0, 17.298], [7.037, 3.581, 17.4], [7.776, 0.382, 20.454], [0.774, 5.634, 20.452], [8.058, 10.396, 14.626], [9.691, 5.72, 16.259], [7.775, 1.755, 21.924], [0.776, 0.384, 20.455], [0.827, 4.812, 14.057], [7.777, 5.631, 20.452], [9.528, 7.039, 19.97], [6.025, 8.297, 21.552], [2.526, 9.768, 20.165], [9.834, 5.834, 13.55], [4.779, 10.068, 12.749], [0.858, 7.412, 11.842], [2.962, 8.297, 14.134], [0.907, 9.213, 14.65], [7.658, 7.79, 12.743], [5.361, 7.686, 11.765], [9.834, 1.808, 18.087], [2.504, 1.396, 14.536], [6.665, 4.176, 14.595], [0.537, 1.022, 13.549], [4.88, 8.548, 14.987]]}, "structure_after_r2SCAN": {"cell_angstrom": [10.5, 10.5, 27.0], "elements": "Si O Si O O O O O O Si O O O O Si Si O Si O Si O O O O Si O Si Si O O Si O O Si Si Si O O O Si O Si O O O Si Si Si Si O O O O O O O O O O O Si Si O O Si O O Si O O O O Hf O O O O O O O O O O O Hf Hf Hf O Hf O O O O O Hf Hf O O Hf O Hf O O O Hf O O O O Hf Hf O O Hf O O O O Hf Hf O O Hf Hf O O Hf O O Hf O O O Hf Hf O O O Hf O Hf O Hf O Li Li Li Li O Li Li Li Li O O O", "tags": "111010101100101011100001100001100000100110101101111001101110001000011100111121222112111212221112212122221211222122212111211211122111122112212222111111111111", "positions_angstrom": [[5.893, 7.056, 14.648], [0.223, 0.706, 10.042], [2.329, 5.272, 13.183], [9.895, 1.526, 5.946], [6.06, 3.514, 12.052], [2.95, 8.216, 5.224], [3.666, 4.495, 13.699], [3.954, 6.67, 8.649], [8.178, 2.359, 13.105], [10.38, 9.76, 10.704], [7.539, 0.433, 5.178], [5.524, 9.154, 5.149], [2.084, 4.877, 11.61], [8.316, 4.594, 7.59], [7.367, 10.199, 11.219], [4.426, 3.384, 8.472], [2.381, 6.868, 13.162], [7.287, 4.376, 8.835], [1.675, 2.9, 10.102], [0.412, 2.685, 6.489], [1.203, 8.597, 7.135], [1.874, 0.763, 8.113], [1.94, 2.366, 6.073], [7.726, 5.534, 9.947], [8.891, 5.501, 11.164], [10.326, 4.081, 5.924], [7.068, 9.426, 5.619], [8.041, 10.284, 8.219], [0.317, 2.795, 8.118], [4.681, 8.726, 10.218], [1.535, 10.08, 13.224], [9.375, 7.399, 7.169], [2.1, 6.208, 6.718], [9.219, 7.242, 5.552], [4.06, 9.236, 5.878], [2.875, 1.327, 6.923], [0.976, 9.346, 11.828], [3.12, 4.274, 8.143], [8.546, 5.795, 5.227], [7.281, 3.684, 13.107], [6.625, 9.144, 12.112], [1.636, 7.568, 5.945], [9.48, 6.858, 11.782], [5.764, 4.244, 8.118], [7.337, 3.023, 9.737], [6.133, 2.563, 10.754], [8.265, 1.59, 6.054], [4.356, 8.196, 8.837], [1.182, 4.453, 10.386], [4.714, 2.79, 9.965], [7.446, 9.908, 9.614], [0.289, 7.352, 5.019], [3.415, 0.221, 5.88], [10.079, 4.507, 10.614], [6.171, 6.741, 13.137], [9.588, 9.929, 7.883], [8.298, 4.847, 12.556], [6.481, 1.072, 11.25], [8.998, 10.076, 11.506], [7.849, 1.303, 7.633], [10.303, 8.498, 7.933], [2.657, 5.803, 8.193], [1.456, 5.678, 9.266], [7.112, 9.356, 7.251], [8.732, 4.411, 6.046], [4.313, 8.902, 7.43], [8.168, 8.371, 5.018], [1.03, 1.758, 9.148], [2.868, 0.172, 16.121], [10.508, 8.509, 9.584], [4.19, 2.051, 7.569], [7.878, 3.098, 5.553], [4.74, 9.777, 16.495], [5.017, 6.123, 15.717], [0.98, 5.675, 18.181], [1.329, 7.984, 17.25], [1.025, 4.111, 21.8], [4.536, 0.525, 18.161], [4.527, 4.111, 21.8], [1.026, 9.36, 21.801], [9.778, 1.702, 19.791], [2.516, 2.841, 15.581], [1.061, 2.962, 17.626], [8.026, 9.359, 21.8], [8.054, 10.094, 16.41], [4.122, 4.263, 15.589], [6.117, 6.95, 17.577], [4.528, 9.36, 21.8], [2.813, 6.685, 17.729], [6.277, 9.677, 19.981], [6.275, 1.704, 19.791], [9.778, 9.676, 19.98], [9.492, 8.736, 16.87], [7.26, 6.782, 15.6], [0.886, 4.159, 16.047], [2.776, 8.209, 21.371], [4.523, 6.92, 21.738], [9.498, 3.309, 15.393], [9.778, 2.96, 21.373], [3.126, 10.25, 13.22], [4.527, 5.545, 20.27], [8.029, 4.11, 21.801], [8.029, 6.918, 21.741], [4.528, 1.67, 21.748], [9.953, 6.952, 17.655], [2.776, 4.429, 19.982], [6.583, 8.846, 17.172], [4.202, 8.126, 17.483], [9.778, 4.424, 19.978], [6.277, 2.959, 21.374], [9.778, 8.209, 21.372], [7.921, 0.7, 18.093], [1.027, 6.918, 21.745], [4.528, 0.298, 20.275], [2.771, 6.955, 19.787], [4.582, 5.683, 18.196], [1.028, 1.669, 21.746], [9.954, 0.733, 16.173], [8.067, 4.705, 16.035], [0.876, 9.766, 16.457], [2.779, 1.707, 19.793], [6.174, 0.7, 16.08], [9.488, 1.464, 14.288], [2.777, 2.961, 21.375], [1.236, 0.356, 18.135], [2.582, 5.369, 16.202], [2.69, 1.79, 17.531], [6.278, 4.427, 19.983], [6.278, 6.953, 19.789], [6.219, 1.916, 17.727], [8.013, 6.037, 17.975], [4.502, 2.938, 17.155], [7.306, 3.505, 17.316], [8.028, 0.295, 20.273], [1.026, 5.546, 20.271], [8.288, 10.426, 14.461], [9.893, 5.735, 16.047], [8.027, 1.668, 21.743], [1.028, 0.297, 20.274], [1.022, 4.708, 13.995], [8.029, 5.544, 20.271], [9.78, 6.952, 19.789], [6.277, 8.21, 21.371], [2.778, 9.681, 19.984], [9.949, 5.67, 13.646], [5.056, 9.866, 13.1], [0.938, 7.394, 12.004], [3.076, 8.246, 14.101], [1.123, 9.163, 14.507], [7.823, 7.765, 12.681], [5.482, 7.691, 11.692], [10.068, 1.735, 17.92], [2.699, 1.439, 14.346], [6.739, 4.083, 14.591], [0.764, 1.015, 13.423], [5.093, 8.541, 14.78]]}, "run_times": ["melt and quench of 2 cells with the learned potential PET-MAD, 64 runs (156 atoms): 1,979 to 5,468 s each on 4 vCPUs (AMD EPYC, Intel Xeon).", "r²SCAN relaxation, 126 runs (156 atoms): 79 to 797 s each on 16 vCPUs (AMD EPYC, Intel Xeon).", "HSE06 single point, 4 runs (156 atoms): 360 to 636 s each on 16 vCPUs (AMD EPYC, Intel Xeon)."]}